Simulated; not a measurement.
{"formula": "Sc(NH3)Cl3", "space_group": "P-1", "property": "band gap", "method": {"name": "HSE06, without phonons or spin–orbit coupling, but for the values that name the coupling", "program": "dft", "known_error": "In our tests on ten ionic halides to which it gave 4 to 6 eV, HSE06 was 1.1 to 2.6 eV narrower than the measured band gap."}, "notes": ["HSE06's band edges were sought on its k-mesh, at points where the ground state's bands lie at or near their edges, and where its own levels pointed to a narrower gap. So a place that symmetry doesn't fix is usually taken from those bands, and is only rough.", "Coordinates of k are in the reciprocal axes of the conventional cell."], "structure": {"cell": {"a": 6.924, "b": 9.06, "c": 9.141, "alpha": 72.44, "beta": 78.03, "gamma": 78.82}, "sites": [["Sc", "2i", 0.0834, 0.1948, 0.4386], ["Sc", "2i", 0.3999, 0.3087, 0.0503], ["N", "2i", 0.2918, 0.2866, 0.5353], ["N", "2i", 0.2982, 0.7983, 0.0425], ["H", "2i", 0.1843, 0.7729, 0.0036], ["H", "2i", 0.2756, 0.4062, 0.4997], ["H", "2i", 0.2674, 0.2569, 0.6541], ["H", "2i", 0.2681, 0.762, 0.1613], ["H", "2i", 0.2842, 0.9177, 0.0134], ["H", "2i", 0.4386, 0.2488, 0.5034], ["Cl", "2i", 0.0889, 0.4212, 0.2019], ["Cl", "2i", 0.1061, 0.955, 0.6633], ["Cl", "2i", 0.2087, 0.6786, 0.434], ["Cl", "2i", 0.2272, 0.1912, 0.9241], ["Cl", "2i", 0.4, 0.08, 0.2863], ["Cl", "2i", 0.4137, 0.5503, 0.8299]], "relaxed_in": "r²SCAN+rVV10", "starting_structure": "a measured one from the Crystallography Open Database"}, "values": {"band_gap_eV": 5.29, "gap_type": "indirect, but nearly direct", "valence_top_at": "Γ", "conduction_bottom_at": "near k = (−0.1, 0.13, 0.13)", "least_direct_gap_eV": 5.3, "least_direct_gap_at": "near k = (−0.01, 0.14, 0.1)", "band_gap_with_spin_orbit_eV": 5.28}, "ground_state": {"method": "r²SCAN+rVV10", "program": "dft", "energy_above_hull_meV_per_atom": 0, "band_gap_eV": 4.16, "magnetic_order": "none"}, "notes_on_the_results": {"notes": ["At their nearest, the two edges' k-points lie 0.16 Å⁻¹ apart.", "The gap with spin–orbit coupling is HSE06's, less the 0.01 eV that the coupling takes from the gap in r²SCAN on this structure."]}, "run_times": {"this_property": ["HSE06 single point with band energies (32 atoms, 12 k-points, bands at 8 k-points): 38 s on 16 vCPUs (AMD EPYC).", "r²SCAN single point, 2 runs (32 atoms): 10 s (24 k-points) and 17 s (80 k-points) on 16 vCPUs (AMD EPYC).", "r²SCAN single point with band energies, 3 runs (32 atoms, 24 k-points): from 11 s (bands at 30 k-points) to 26 s (bands at 94 k-points) on 16 vCPUs (AMD EPYC), summing to 50 s.", "r²SCAN+SOC single point with band energies (32 atoms, 24 k-points, with a search for the band edges over many further k-points): 24 s on 16 vCPUs (AMD EPYC).", "Together these used 37 vCPU-minutes.", "Of these, the runs added for a study of the band edges with spin–orbit coupling (methods run: r²SCAN, r²SCAN+SOC) used 27 vCPU-minutes.", "A calculation may also rest on runs that weren't added for it."]}}